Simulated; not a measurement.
{"formula": "HgC4N2H4Cl2", "space_group": "C2/m", "property": "one free layer's structure and bands, and the energy to peel it off the crystal", "method": {"name": "r²SCAN+rVV10, with HSE06 for the gap that is marked so", "program": "dft", "known_error": "In our tests its exfoliation energies lay within the wide scatter of measurements for three crystals and 35% under the one measurement for a fourth, the gaps of 11 monolayers were on average a fifth narrower than tunnelling spectra give on a substrate (which itself narrows them), and the ionisation energies of three dichalcogenides were within 0.15 eV of the usual values on a substrate, so that with the narrow gaps their affinities came out 0.4 to 0.6 eV too large, while wide-gap BN's ionisation energy was 1.5 eV too small. Those tests were all without HSE06."}, "notes": ["Energies are for each Å² that the layer has in the crystal.", "X lies along the layer's a, and Y along its b.", "The layer's other figures leave out spin–orbit coupling.", "The shortest contact between the crystal's layers is H–H.", "The layer was relaxed with about 14 Å of vacuum between its images, keeping its symmetry, and wasn't tested for distortions or unstable vibrations. Its cell is converged to about 0.3% by its stress, with any steps made between relaxations in fixed cells.", "The space group and the ground state are the bulk crystal's, as are the sizes of the errors in the later notes, though their warnings about the method hold for the layer too.", "The remaining notes are on the crystal's structure and ground state.", "The gap in r²SCAN+rVV10 is typically 20 to 30% too narrow, by our tests."], "caution": "Some of these results are doubtful; see the notes after them.", "structure": {"free_layer": {"layer_group_in_its_standard_setting": "p2/m11", "cell": {"a": 3.79, "b": 7.914, "gamma": 90.0}, "columns": ["element", "x", "y", "height_Å"], "atoms": [["Hg", 0.0, 0.5, 0.0], ["C", 0.1129, 0.0878, -1.06], ["C", 0.1129, 0.9122, -1.06], ["C", 0.8871, 0.0878, 1.06], ["C", 0.8871, 0.9122, 1.06], ["N", 0.0, 0.1742, 0.0], ["N", 0.0, 0.8258, 0.0], ["H", 0.2049, 0.1613, -1.907], ["H", 0.2049, 0.8387, -1.907], ["H", 0.7951, 0.1613, 1.907], ["H", 0.7951, 0.8387, 1.907], ["Cl", 0.4264, 0.5, -1.852], ["Cl", 0.5736, 0.5, 1.852]], "relaxed_in": "r²SCAN+rVV10"}, "bulk_crystal": {"cell": {"a": 11.702, "b": 7.568, "c": 3.786, "beta": 94.99}, "sites": [["Hg", "2a", 0, 0, 0], ["C", "8j", 0.0904, 0.4083, 0.9047], ["N", "4g", 0, 0.3185, 0], ["H", "8j", 0.1629, 0.3335, 0.8249], ["Cl", "4i", 0.1631, 0, 0.5436]], "relaxed_in": "r²SCAN+rVV10", "starting_structure": "a measured one from the Crystallography Open Database"}}, "values": {"exfoliation_energy_meV_per_Å2": 20.4, "exfoliation_energy_meV_per_atom": 45, "layer_band_gap_eV": 2.56, "layer_gap_is_direct": null, "layer_least_direct_gap_eV": 2.62, "layer_least_direct_gap_at": "X", "layer_band_gap_hse06_eV": 3.61, "layer_band_gap_with_spin_orbit_eV": 2.52, "layer_ionisation_energy_eV": 6.35, "layer_electron_affinity_eV": 3.79, "layer_magnetic_order": "none", "layer_thickness_between_outermost_nuclei_Å": 3.81, "layer_strain_when_freed_percent": {"least": 0.1, "greatest": 4.6}, "layer_spacing_in_the_crystal_Å": 5.83, "shortest_contact_between_layers_Å": 2.65}, "ground_state": {"method": "r²SCAN+rVV10", "program": "dft", "energy_above_hull_meV_per_atom": 259, "magnetic_order": "none"}, "notes_on_the_results": {"notes": ["The layer's gap comes out indirect, with its valence top at Γ and its conduction bottom at X, but by under 0.1 eV, too little for the method to settle.", "In HSE06, by the DFT code, at the same positions and without spin–orbit coupling, the layer's gap is 3.61 eV, direct or nearly so. The crystal's gap in HSE06 is 3.50 eV.", "In the DFT code's r²SCAN+rVV10, the layer's gap is 2.52 eV with spin–orbit coupling and 2.56 eV without.", "The remaining notes are on the crystal's structure and ground state.", "Learned potentials relaxed some other structures of this formula and put them higher, and DFT didn't calculate them, so one may still be lower."]}, "run_times": {"this_property": ["r²SCAN+rVV10 single point, 6 runs (13 atoms): from 9 s to 16 s (both of those: 18 k-points, cell with vacuum) on 4 vCPUs (AMD EPYC), summing to 74 s.", "r²SCAN+rVV10 relaxation in a fixed cell, 8 runs (13 atoms, 18 k-points, cell with vacuum): from 7 s to 13 s (both of those: 6 steps) on 16 vCPUs (AMD EPYC), summing to 89 s.", "r²SCAN+rVV10 single point with band energies, 6 runs (13 atoms, 18 k-points, cell with vacuum): from 9 s (bands at 38 k-points) to 11 s (bands at 62 k-points) on 16 vCPUs (AMD EPYC), summing to 61 s.", "HSE06 single point with band energies (13 atoms, 24 k-points, bands at 3 k-points, cell with vacuum): 13 s on 32 vCPUs (AMD EPYC).", "HSE06 single point with band energies (13 atoms, 54 k-points, bands at 2 k-points): 13 s on 16 vCPUs (AMD EPYC).", "r²SCAN+rVV10+SOC single point with band energies (13 atoms, 12 k-points, bands at 12 k-points, cell with vacuum): 14 s on 16 vCPUs (AMD EPYC).", "Together these used 59 vCPU-minutes."]}}